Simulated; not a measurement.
{"formula": "K3PS4", "space_group": "Pnma", "property": "dielectric response", "method": {"name": "r²SCAN perturbation theory for the field, and r²SCAN+rVV10 finite displacements for the vibrations, at 0 K", "program": "dft", "known_error": "In our tests against measurements, in r²SCAN, electronic permittivities of main-group and closed-shell compounds were typically 4% too high (65 crystals), and static ones under 20 were 4% off (85, mostly measured at room temperature)."}, "notes": ["The indices and the reflectance, at normal incidence, hold well below the gap and above the vibrations, and the polarisability is by Clausius and Mossotti's relation. A single permittivity is a mean over directions, and the single index and the reflectance follow from the mean electronic permittivity. The principal indices are listed lowest first, and the birefringence is their spread.", "Tensors have x along a and y in the plane of a and b, and a Born tensor is that of the atom at its site's listed position, with a row for each direction of the field. An element's sites are numbered in the structure's order.", "The listed frequencies are harmonic, at Γ and transverse, with each degenerate set given once. Stability away from Γ wasn't calculated.", "The remaining notes are on the crystal's structure and ground state.", "The gap in r²SCAN+rVV10 is typically 20 to 30% too narrow, by our tests."], "caution": "The crystal's structure or ground state is in some doubt; see the notes after the results.", "structure": {"cell": {"a": 8.944, "b": 10.445, "c": 9.019}, "sites": [["K", "4c", 0.1468, 0.25, 0.0866], ["K", "8d", 0.0478, 0.5422, 0.2969], ["P", "4c", 0.2206, 0.25, 0.5205], ["S", "4c", 0.0122, 0.25, 0.4231], ["S", "4c", 0.1995, 0.25, 0.7464], ["S", "8d", 0.1677, 0.5879, 0.9579]], "relaxed_in": "r²SCAN+rVV10", "starting_structure": "a measured one from the Crystallography Open Database"}, "values": {"static_permittivity": 7.24, "electronic_permittivity": 3.45, "ionic_permittivity": 3.79, "refractive_index": 1.86, "principal_refractive_indices": [1.844, 1.86, 1.868], "birefringence": 0.024, "reflectance_below_the_gap": 0.09, "electronic_polarisability_Å3_per_formula_unit": 22.6, "static_permittivity_tensor": [[6.35, 0, 0], [0, 8.63, 0], [0, 0, 6.73]], "electronic_permittivity_tensor": [[3.46, 0, 0], [0, 3.49, 0], [0, 0, 3.4]], "born_charges_e": [{"site": "K1", "mean": 1.31, "tensor": [[1.38, 0, 0.02], [0, 1.11, 0], [-0.06, 0, 1.43]]}, {"site": "K2", "mean": 1.12, "tensor": [[1.1, -0.17, -0.03], [-0.02, 1.21, -0.03], [-0.09, -0.08, 1.06]]}, {"site": "P", "mean": 2.63, "tensor": [[2.51, 0, -0.03], [0, 2.77, 0], [-0.1, 0, 2.61]]}, {"site": "S1", "mean": -1.59, "tensor": [[-2.29, 0, -0.51], [0, -1.17, 0], [-0.42, 0, -1.29]]}, {"site": "S2", "mean": -1.53, "tensor": [[-1.03, 0, 0.12], [0, -1.07, 0], [0.13, 0, -2.5]]}, {"site": "S3", "mean": -1.53, "tensor": [[-1.38, -0.45, -0.26], [-0.55, -2.03, -0.33], [-0.23, -0.32, -1.19]]}], "infrared_active_frequencies_cm-1": [57, 61, 75, 79, 88, 90, 93, 96, 110, 111, 116, 118, 126, 136, 137, 145, 145, 164, 165, 166, 205, 206, 207, 266, 267, 269, 270, 271, 421, 421, 534, 540, 545, 547, 556], "permittivity_that_each_adds": [0.07, 0.99, 0.01, 0.01, 0.02, 0.02, 0.07, 0.16, 0.0, 0.12, 0.16, 0.12, 0.68, 0.0, 0.43, 0.0, 0.01, 0.27, 0.13, 0.07, 0.0, 0.0, 0.0, 0.02, 0.0, 0.0, 0.01, 0.03, 0.0, 0.0, 0.09, 0.08, 0.13, 0.05, 0.03], "other_optical_frequencies_cm-1": [42, 46, 55, 60, 64, 65, 66, 73, 74, 74, 79, 84, 92, 93, 94, 94, 100, 104, 109, 110, 111, 111, 112, 121, 125, 132, 133, 134, 134, 137, 138, 144, 146, 149, 151, 157, 169, 208, 210, 213, 215, 216, 268, 270, 270, 271, 273, 275, 277, 422, 423, 533, 540, 545, 550, 562, 565, 569], "highest_polar_longitudinal_frequency_cm-1": 577}, "ground_state": {"method": "r²SCAN+rVV10", "program": "dft", "energy_above_hull_meV_per_atom": 0, "magnetic_order": "none"}, "notes_on_the_results": {"notes": ["Of the 3.79 that the ions add to the mean permittivity, 0.99 comes from the vibration at 61 cm⁻¹ (kinetic energy 76% K and 21% S), 0.68 from that at 126 cm⁻¹ (58% K and 34% S) and 0.43 from that at 137 cm⁻¹ (65% K and 28% S). The polar vibrations' mean frequency, weighted by what each adds and taken over inverse squares, is 95 cm⁻¹.", "The lowest optical vibration's kinetic energy is 74% K and 22% S, and the highest one's 63% P and 37% S.", "The structure's symmetry forbids piezoelectricity.", "The remaining notes are on the crystal's structure and ground state.", "Learned potentials relaxed some other structures of this formula and put them higher, and DFT didn't calculate them, so one may still be lower."]}, "run_times": {"this_property": ["r²SCAN+rVV10 finite-difference Γ-point phonons with their ground state (32 atoms, 3×3×3 k-mesh): 4.0 min on 16 vCPUs (Intel Xeon).", "r²SCAN DFPT permittivity and Born charges with their ground state (32 atoms, 3×3×3 k-mesh, further k-points of its own for the field's response): 31 s on 16 vCPUs (AMD EPYC).", "Together these used 72 vCPU-minutes."]}}